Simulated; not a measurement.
{"formula": "NaZnSiO3(OH)", "space_group": "P2_12_12_1", "property": "electric field gradients and quadrupole couplings", "method": {"name": "r²SCAN", "program": "dft", "known_error": "In our tests on 74 crystals, 83 quadrupole couplings of various elements lay typically 10% from the measured ones, and within 25% four times in five, though small ones can be far off."}, "notes": ["The gradients are for atoms at rest. Vzz is the tensor's principal value of largest size. A coupling is the size of eQVzz/h, for the isotope's tabulated quadrupole moment Q (Stone, IAEA, INDC(NDS)-0833, 2021). A site's number counts its element's sites in the structure's order.", "Our tests had no ²H. Where water or a CH₃, NH₃ or NH₄ group turns, a measured coupling is an average, and can be far smaller.", "The remaining notes are on the crystal's structure and ground state.", "The gap in r²SCAN is typically 20 to 30% too narrow, by our tests."], "caution": "Some of these results are doubtful; see the notes after them.", "structure": {"cell": {"a": 5.143, "b": 7.648, "c": 9.359}, "sites": [["Na", "4a", 0.0263, 0.2085, 0.3342], ["Zn", "4a", 0.0224, 0.1102, 0.9897], ["H", "4a", 0.0252, 0.2815, 0.6232], ["Si", "4a", 0.0111, 0.4853, 0.8386], ["O", "4a", 0.0815, 0.9625, 0.8263], ["O", "4a", 0.107, 0.1683, 0.5912], ["O", "4a", 0.1321, 0.832, 0.5691], ["O", "4a", 0.1752, 0.5187, 0.3501]], "relaxed_in": "r²SCAN", "starting_structure": "a calculated one from the Materials Project"}, "values": {"sites": {"Na": {"Vzz_1e21_V_per_m2": 1.03, "asymmetry": 0.63, "Vzz_axis": "at 84° to its shortest bond (to O)", "isotope": "23Na", "quadrupole_coupling_size_MHz": 2.59, "highest_NQR_line_MHz": 1.37}, "Zn": {"Vzz_1e21_V_per_m2": -3.07, "asymmetry": 0.35, "isotope": "67Zn", "quadrupole_coupling_size_MHz": 9.06, "highest_NQR_line_MHz": 2.65}, "H": {"Vzz_1e21_V_per_m2": 2.4, "asymmetry": 0.07, "isotope": "2H", "quadrupole_coupling_size_MHz": 0.166, "highest_NQR_line_MHz": 0.127}, "Si": {"Vzz_1e21_V_per_m2": 1.56, "asymmetry": 0.86}, "O1": {"Vzz_1e21_V_per_m2": 5.29, "asymmetry": 0.69, "isotope": "17O", "quadrupole_coupling_size_MHz": 3.27, "highest_NQR_line_MHz": 0.912}, "O2": {"Vzz_1e21_V_per_m2": 9.25, "asymmetry": 0.64, "isotope": "17O", "quadrupole_coupling_size_MHz": 5.73, "highest_NQR_line_MHz": 1.61}, "O3": {"Vzz_1e21_V_per_m2": -6.32, "asymmetry": 0.41, "isotope": "17O", "quadrupole_coupling_size_MHz": 3.91, "highest_NQR_line_MHz": 1.14}, "O4": {"Vzz_1e21_V_per_m2": 5.34, "asymmetry": 0.5, "isotope": "17O", "quadrupole_coupling_size_MHz": 3.31, "highest_NQR_line_MHz": 0.949}}}, "ground_state": {"method": "r²SCAN", "program": "dft", "energy_above_hull_meV_per_atom": 0, "magnetic_order": "none"}, "notes_on_the_results": {"notes": ["Where the asymmetry is near 1, Vzz's sign and axis say little."]}, "run_times": {"this_property": ["r²SCAN single point with electric field gradients (32 atoms, 108 k-points): 11 s on 16 vCPUs (AMD EPYC)."]}}